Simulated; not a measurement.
{"formula": "La2Pd5Ge2", "space_group": "P4/mmm", "property": "relaxed structure and formation energy", "method": {"name": "r²SCAN", "program": "dft", "known_error": "On alloys and other crystals with few anions or none in our tests, it missed measured formation enthalpies by 0.05 eV per atom and volumes by 1.5% on average. Its competing phases and elements may have used any of our builds. Put on one zero, their energies agreed within 0.13 meV per atom in nine of ten, but about one magnetic run in fifty ended in another state."}, "notes": ["A learned potential took the relaxation's first steps, and DFT finished it. No distortion of lower symmetry was looked for, except any that an order of spins or orbitals brings, so the crystal may be unstable against one.", "The hull is built from a list of measured and predicted phases of these elements, in the same method. Most of those were relaxed by a learned potential and then loosely by DFT, which in a few left the potential's cell as it was.", "In our tests the cohesive energies of 22 transition metals missed by 0.4 eV per atom on average, and a compound carries its elements' errors in proportion.", "The states at the Fermi level are averaged over about 0.1 eV.", "A label such as La1 counts that element's sites, in the structure's order.", "The formation energy is relative to double hcp La, fcc Pd (ferromagnetic in r²SCAN, unlike the real metal; the moments lower that metal by about 10 meV per Pd atom) and diamond Ge.", "Our list of phases has no other structure of this formula, so none was compared."], "structure": {"cell": {"a": 4.37, "c": 9.02}, "sites": [["La", "1a", 0, 0, 0], ["La", "1b", 0, 0, 0.5], ["Pd", "1c", 0.5, 0.5, 0], ["Pd", "4i", 0, 0.5, 0.2254], ["Ge", "2h", 0.5, 0.5, 0.3592]], "relaxed_in": "r²SCAN", "before_relaxation": {"source": "a calculated one from the Alexandria database", "space_group": "P4/mmm", "cell": {"a": 4.402, "c": 9.036}, "sites": [["La", "1a", 0, 0, 0], ["La", "1b", 0, 0, 0.5], ["Pd", "1c", 0.5, 0.5, 0], ["Pd", "4i", 0, 0.5, 0.226], ["Ge", "2h", 0.5, 0.5, 0.3594]]}}, "values": {"formation_energy_eV_per_atom": -0.85, "energy_above_hull_meV_per_atom": 27, "cohesive_energy_eV_per_atom": 4.86, "band_gap_eV": 0.0, "states_at_fermi_level_per_eV_per_atom": 0.46, "unenhanced_sommerfeld_coefficient_mJ_per_K2_per_mol_of_atoms": 1.08, "density_g_per_cm3": 9.21, "volume_Å3_per_atom": 19.14, "magnetic_order": "none", "dimensions_of_bonding": 3, "is_polar": false, "nearest_neighbours_Å": {"Pd–Ge": 2.5, "La–Pd": 2.98, "Pd–Pd": 2.98}, "neighbours": {"La1": "12 Pd (8 at 2.98 and 4 at 3.09 Å) [cuboctahedron]", "La2": "8 Pd at 3.30 Å and 8 Ge at 3.34 Å", "Pd1": "8 Pd at 2.98 Å, 4 La at 3.09 Å and 2 Ge at 3.24 Å", "Pd2": "2 Ge at 2.50 Å (122° apart), 4 La (2 at 2.98 and 2 at 3.30 Å) and 6 Pd (2 at 2.98 and 4 at 3.09 Å)", "Ge": "5 Pd (4 at 2.50 and 1 at 3.24 Å), 1 Ge at 2.54 Å and 4 La at 3.34 Å"}, "lowest_mixture_of_other_formulas": [{"formula": "La4Pd12Ge", "space_group": "Im-3m", "share_of_atoms": 0.45, "formation_energy_eV_per_atom": -0.857, "structure_is_by_analogy": true}, {"formula": "La2Pd3Ge3", "space_group": "Pmmn", "share_of_atoms": 0.296, "formation_energy_eV_per_atom": -0.944, "structure_is_by_analogy": true}, {"formula": "LaPd3Ge2", "space_group": "C2/m", "share_of_atoms": 0.254, "formation_energy_eV_per_atom": -0.835, "structure_is_from": "Alexandria"}], "energy_above_that_mixture_meV_per_atom": 27}, "notes_on_the_results": {"notes": ["The relaxed crystal is itself among the listed phases, one from Alexandria.", "No lower state came from starting with parallel spins."]}, "run_times": {"relaxation_and_ground_state": ["The learned potential PET-MAD, first guess at the structure, which DFT may not use (9 atoms): 11 s on 4 vCPUs (Intel Xeon).", "r²SCAN single point, 5 runs (9 atoms): from 9 s (192 k-points, light settings) to 16 s (512 k-points) on 4 vCPUs (AMD EPYC), summing to 65 s.", "r²SCAN relaxation (9 atoms, 216 k-points, 5 steps): 19 s on 4 vCPUs (AMD EPYC).", "r²SCAN single point with band energies (9 atoms, 294 k-points, bands at 144 k-points): 9 s on 16 vCPUs (AMD EPYC).", "Together these used 8.7 vCPU-minutes."]}}